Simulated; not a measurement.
{"material": "amorphous SiO₂/largely crystalline HfO₂ with an oxide layer of Lu, at 3.6×10¹⁴ cations/cm²", "family": "thinner and thicker dipole layers between amorphous silica and largely crystalline hafnia", "design": {"dopant": "Lu", "codopant": null, "share": 50, "cations": 4}, "added_cations_1e14_per_cm2": {"Lu": 3.63}, "method": "Learned potentials made this structure. NEP89 quenched the two films, and PET-MAD relaxed them, and then, with every mass set to 25 u, melted the middle of the stack at 5000 K, held it at 3200 K for 4.5 ps, cooled it to 1400 K in 9 ps and then to 100 K, and relaxed it. r²SCAN at 500 eV (PAW, Γ point, dipole correction) then relaxed it for up to 12 steps, towards 0.12 eV/Å. Atoms tagged 0 stayed where the potentials put them, and those tagged 2 moved as one body. The undoped stacks' and crystalline oxides' values were calculated beforehand in the DFT code, with the same PAW files. A threshold shift is the vacuum step of a blank, which is the same stack with a layer of HfO₂, less this stack's. The blank's layer has as many cations as this one. What HSE06 adds to the blank is taken from a blank with eight. No cell was tested for whether bonds still join the silica to the hafnia.", "check_against_measurements": "At this dose the method failed its check. With La, Al and Y, mean shifts from the blank were 0.165 V off, where predicting no shift gives 0.166, though the three came out in the measured order. From the stack with no layer, which wasn't the check's zero, they were 0.05 V off. The measured values were interpolated or scaled from other doses, and the other elements and quantities are unchecked at this one. No measured shift was compared for Lu.", "limits": "There is no silicon channel, gate metal or fixed charge, and the layer was put at the interface by hand. The potentials have no explicit long-range electrostatics. PET-MAD's energies favour large dipoles more than r²SCAN's do, so it probably exaggerates differences between layers. The slab's free faces can set its gap. The melt's height is fixed by an assumed volume for each oxide, which the added thickness mostly repeats.", "note": "This is one small glass. Its step scatters from glass to glass by 0.6 to 1.2 V, depending on the layer, so only the mean of many is a prediction. A state's shares are as the DFT code divides it among the atoms, and another division would give other shares.", "zero_of_the_shifts": "The blank only adds HfO₂ to HfO₂, which should shift nothing, yet its vacuum step lies 0.21 ± 0.05 V from that of the stack with no layer, for an unknown cause. So the zero of these shifts is unsure by about that much, and those from the blank were mostly more negative than the measured ones. This layer's mean shift is negative from the blank and positive from the stack with no layer, so the calculation doesn't show which way it moves a threshold.", "threshold_shift_of_all_cells_V": {"mean": -0.047, "standard_error": 0.087, "cells": 128, "mean_from_the_stack_with_no_layer": 0.166}, "r2SCAN": {"vacuum_step_hafnia_less_silica_eV": -1.593, "slab_gap_eV": 3.912, "highest_filled_state_shares": {"Si": 0.01, "O": 0.91, "Hf": 0.02, "Lu": 0.06}, "lowest_empty_state_shares": {"Si": 0.0, "O": 0.41, "Hf": 0.58, "Lu": 0.01}, "threshold_shift_V": -0.571, "largest_force_left_eV_per_angstrom": 0.073, "dopants": {"Lu": {"effective_coordination_number": 5.26, "oxygen_bond_angstrom": 2.196, "share_of_its_oxygens_on_Si": 0.33, "share_of_its_oxygens_on_Hf": 0.78}}, "Si_O_Si_bridges": 42, "oxygens_on_one_Si": 12, "O_O_bonds": 0}, "structure_from_the_learned_potentials": {"cell_angstrom": [10.5, 10.5, 28.0], "elements": "Si Si O O Si O Si O O O O O Si O O O Si O O O O Si O O Si O O O O O Si O O O O O O Si O O Si O O O Si O O O O O O Si O Si O O O Si O Si Si O Si Si Si Si Si O Si O Si O O O O Hf O Hf O O Hf O O Hf Hf Hf O Hf Hf O Hf O O O O O O O O Hf Hf O O O Hf Hf O Hf O O O O O Hf O O Hf Hf O O O Hf O O O O O Hf O O O Hf Hf O O O O Hf Hf Hf O O O O O Lu Lu Lu Lu O O O O O", "tags": "1110110010101001010011110011100110001110111001110010000001111010000001102221222211111211211112222121222122122211211222111121112111222122112121211111111111", "positions_angstrom": [[3.778, 5.392, 15.571], [0.212, 2.963, 12.397], [9.573, 7.875, 10.019], [8.092, 8.083, 7.896], [0.279, 3.039, 9.234], [8.401, 8.413, 13.26], [3.524, 4.917, 7.921], [3.116, 3.634, 6.977], [3.281, 0.606, 10.768], [4.098, 6.416, 5.429], [4.286, 3.043, 11.507], [0.769, 2.7, 6.0], [0.467, 8.251, 10.788], [2.774, 8.664, 6.399], [2.64, 6.227, 7.562], [7.604, 1.464, 9.897], [5.498, 5.743, 6.061], [0.626, 4.616, 9.523], [1.29, 6.825, 5.473], [4.812, 10.078, 5.993], [1.455, 9.232, 9.936], [4.714, 4.465, 10.806], [9.601, 3.512, 13.491], [3.879, 8.514, 10.458], [6.309, 0.128, 6.187], [5.06, 5.32, 7.568], [4.36, 5.605, 11.865], [1.005, 4.408, 12.159], [3.716, 4.619, 9.512], [6.863, 2.955, 7.631], [2.055, 2.389, 6.956], [5.118, 1.946, 9.335], [1.076, 6.743, 11.039], [10.346, 6.828, 7.815], [1.585, 2.335, 8.514], [8.13, 5.674, 8.909], [0.854, 1.799, 13.333], [7.333, 0.654, 11.308], [5.755, 0.945, 11.729], [6.619, 6.899, 6.005], [9.979, 8.681, 13.662], [10.464, 2.486, 10.773], [7.226, 6.918, 11.211], [3.594, 10.123, 8.428], [2.75, 7.057, 6.168], [9.178, 5.229, 11.196], [6.381, 4.534, 10.563], [7.415, 9.545, 11.063], [6.418, 1.572, 5.428], [9.166, 7.465, 5.574], [8.311, 1.098, 12.464], [3.431, 10.082, 6.822], [10.021, 4.987, 6.063], [7.791, 7.989, 6.288], [2.642, 0.963, 6.458], [6.151, 4.342, 5.454], [6.517, 0.387, 7.772], [0.332, 5.301, 10.967], [0.201, 8.947, 12.203], [3.016, 9.743, 9.893], [4.567, 1.591, 10.825], [9.66, 3.036, 7.983], [7.691, 5.523, 10.511], [9.029, 7.041, 8.735], [10.364, 6.546, 6.204], [6.956, 3.012, 5.997], [6.589, 1.735, 8.658], [8.534, 3.008, 5.601], [9.867, 3.431, 6.408], [0.396, 5.559, 17.235], [7.282, 8.307, 12.104], [7.341, 9.453, 5.735], [5.937, 7.315, 22.566], [8.329, 9.064, 20.558], [3.129, 0.314, 22.513], [6.949, 4.067, 16.026], [5.608, 2.064, 20.755], [9.746, 0.311, 21.044], [5.936, 0.315, 22.566], [3.08, 9.065, 20.556], [2.69, 9.273, 18.339], [5.444, 1.947, 17.101], [1.837, 0.715, 18.412], [3.702, 9.137, 14.974], [2.017, 5.615, 18.452], [7.08, 9.064, 22.143], [6.829, 5.713, 17.472], [6.548, 2.285, 18.807], [4.495, 7.314, 21.039], [3.612, 5.526, 17.252], [5.369, 7.041, 17.392], [1.739, 7.581, 18.549], [8.737, 4.978, 15.9], [5.608, 5.564, 20.754], [3.079, 2.065, 20.557], [0.687, 0.311, 22.569], [3.079, 5.568, 20.557], [0.008, 1.84, 16.274], [8.377, 3.815, 22.518], [8.972, 5.368, 17.968], [1.832, 5.561, 22.144], [5.936, 3.815, 22.568], [0.357, 9.063, 20.756], [5.833, 8.32, 12.834], [7.082, 5.564, 22.144], [1.832, 2.062, 22.144], [4.575, 6.847, 15.413], [7.081, 2.063, 22.144], [0.687, 3.812, 22.572], [3.127, 3.814, 22.512], [5.381, 10.316, 15.191], [4.954, 4.239, 15.337], [8.329, 2.065, 20.56], [4.206, 7.533, 12.097], [2.35, 5.136, 14.946], [3.129, 7.315, 22.515], [9.744, 7.312, 21.044], [4.496, 3.815, 21.04], [4.317, 0.323, 18.875], [7.73, 3.391, 17.752], [4.789, 3.46, 18.981], [3.414, 2.142, 18.142], [0.357, 5.562, 20.757], [7.192, 0.401, 18.615], [4.448, 7.38, 19.036], [9.248, 7.321, 18.778], [0.356, 2.062, 20.759], [1.473, 0.806, 15.08], [2.954, 1.955, 16.16], [6.937, 8.492, 17.446], [0.688, 7.312, 22.569], [1.833, 9.061, 22.143], [9.744, 3.812, 21.045], [1.862, 3.435, 18.407], [8.378, 7.314, 22.519], [8.378, 0.313, 22.517], [3.178, 0.416, 14.083], [8.462, 9.19, 18.563], [4.496, 0.316, 21.041], [0.263, 2.021, 18.226], [5.607, 9.065, 20.753], [9.763, 0.248, 18.857], [8.329, 5.566, 20.559], [9.827, 3.778, 18.959], [2.997, 8.104, 13.455], [4.75, 1.828, 14.885], [0.22, 5.364, 14.892], [8.962, 1.623, 14.304], [5.719, 10.261, 17.242], [2.084, 9.648, 16.155], [4.198, 8.812, 17.031], [7.07, 2.426, 14.956], [10.481, 7.317, 14.354], [10.174, 10.082, 14.534]]}, "structure_after_r2SCAN": {"cell_angstrom": [10.5, 10.5, 28.0], "elements": "Si Si O O Si O Si O O O O O Si O O O Si O O O O Si O O Si O O O O O Si O O O O O O Si O O Si O O O Si O O O O O O Si O Si O O O Si O Si Si O Si Si Si Si Si O Si O Si O O O O Hf O Hf O O Hf O O Hf Hf Hf O Hf Hf O Hf O O O O O O O O Hf Hf O O O Hf Hf O Hf O O O O O Hf O O Hf Hf O O O Hf O O O O O Hf O O O Hf Hf O O O O Hf Hf Hf O O O O O Lu Lu Lu Lu O O O O O", "tags": "1110110010101001010011110011100110001110111001110010000001111010000001102221222211111211211112222121222122122211211222111121112111222122112121211111111111", "positions_angstrom": [[3.702, 5.159, 15.104], [0.132, 2.81, 12.258], [9.546, 7.849, 10.03], [8.092, 8.083, 7.896], [0.268, 3.023, 9.193], [8.225, 8.338, 13.142], [3.524, 4.917, 7.921], [3.116, 3.634, 6.977], [3.391, 0.364, 10.798], [4.098, 6.416, 5.429], [4.215, 2.878, 11.487], [0.769, 2.7, 6.0], [0.453, 8.189, 10.788], [2.774, 8.664, 6.399], [2.64, 6.227, 7.562], [7.61, 1.431, 9.872], [5.498, 5.743, 6.061], [0.587, 4.594, 9.512], [1.29, 6.825, 5.473], [4.812, 10.078, 5.993], [1.481, 9.13, 9.945], [4.707, 4.288, 10.782], [9.5, 3.314, 13.326], [3.91, 8.256, 10.18], [6.309, 0.128, 6.187], [5.06, 5.32, 7.568], [4.395, 5.36, 11.915], [0.896, 4.298, 12.12], [3.711, 4.559, 9.505], [6.863, 2.955, 7.631], [2.055, 2.389, 6.956], [5.114, 1.896, 9.338], [1.022, 6.669, 11.051], [10.346, 6.828, 7.815], [1.585, 2.335, 8.514], [8.13, 5.674, 8.909], [0.811, 1.624, 13.107], [7.348, 0.539, 11.227], [5.813, 0.933, 11.748], [6.619, 6.899, 6.005], [9.812, 8.55, 13.553], [10.394, 2.4, 10.66], [7.057, 6.822, 11.153], [3.594, 10.123, 8.428], [2.75, 7.057, 6.168], [9.104, 5.2, 11.196], [6.37, 4.391, 10.502], [7.238, 9.441, 10.915], [6.418, 1.572, 5.428], [9.166, 7.465, 5.574], [8.434, 0.821, 12.317], [3.431, 10.082, 6.822], [10.021, 4.987, 6.063], [7.791, 7.989, 6.288], [2.642, 0.963, 6.458], [6.151, 4.342, 5.454], [6.517, 0.387, 7.772], [0.255, 5.246, 10.956], [0.112, 8.908, 12.168], [3.054, 9.574, 9.844], [4.583, 1.447, 10.808], [9.66, 3.036, 7.983], [7.629, 5.455, 10.471], [9.029, 7.041, 8.735], [10.364, 6.546, 6.204], [6.956, 3.012, 5.997], [6.589, 1.735, 8.658], [8.534, 3.008, 5.601], [9.867, 3.431, 6.408], [0.302, 5.273, 16.829], [7.102, 8.242, 12.0], [7.341, 9.453, 5.735], [5.818, 7.048, 22.093], [8.21, 8.796, 20.086], [3.011, 0.047, 22.041], [6.834, 3.887, 15.61], [5.489, 1.797, 20.282], [9.627, 0.043, 20.572], [5.818, 0.048, 22.094], [2.961, 8.798, 20.084], [2.639, 8.998, 17.838], [5.368, 1.71, 16.672], [1.781, 0.455, 17.921], [3.699, 8.958, 14.496], [1.948, 5.361, 17.983], [6.962, 8.796, 21.671], [6.727, 5.48, 17.067], [6.475, 2.033, 18.358], [4.376, 7.047, 20.567], [3.549, 5.291, 16.784], [5.273, 6.799, 16.922], [1.662, 7.329, 18.055], [8.614, 4.794, 15.502], [5.489, 5.296, 20.281], [2.96, 1.798, 20.084], [0.569, 0.044, 22.097], [2.96, 5.3, 20.085], [-0.052, 1.678, 15.927], [8.259, 3.548, 22.046], [8.862, 5.121, 17.555], [1.714, 5.294, 21.672], [5.818, 3.548, 22.095], [0.239, 8.796, 20.284], [5.626, 8.262, 12.696], [6.963, 5.296, 21.672], [1.714, 1.795, 21.672], [4.528, 6.588, 14.924], [6.963, 1.796, 21.672], [0.568, 3.545, 22.1], [3.009, 3.547, 22.04], [5.359, 10.156, 14.744], [4.858, 3.993, 14.875], [8.21, 1.798, 20.087], [4.148, 7.285, 11.844], [2.256, 4.938, 14.528], [3.01, 7.047, 22.043], [9.626, 7.045, 20.572], [4.377, 3.548, 20.568], [4.25, 0.048, 18.412], [7.626, 3.178, 17.324], [4.701, 3.221, 18.531], [3.354, 1.889, 17.691], [0.238, 5.295, 20.285], [7.165, 0.166, 18.127], [4.334, 7.144, 18.558], [9.169, 7.061, 18.347], [0.238, 1.795, 20.287], [1.451, 0.602, 14.779], [2.9, 1.771, 15.721], [6.867, 8.232, 17.007], [0.57, 7.045, 22.096], [1.715, 8.794, 21.671], [9.626, 3.544, 20.573], [1.81, 3.191, 17.988], [8.259, 7.047, 22.046], [8.259, 0.046, 22.044], [3.104, 0.211, 13.681], [8.404, 8.926, 18.084], [4.378, 0.048, 20.569], [0.213, 1.782, 17.862], [5.488, 8.798, 20.281], [9.699, -0.009, 18.414], [8.21, 5.299, 20.087], [9.729, 3.514, 18.512], [2.844, 7.923, 13.043], [4.715, 1.646, 14.386], [0.117, 5.144, 14.538], [8.914, 1.432, 14.194], [5.678, 10.021, 16.779], [2.066, 9.384, 15.717], [4.169, 8.567, 16.533], [6.976, 2.22, 14.586], [10.288, 7.149, 14.168], [10.01, 9.904, 14.469]]}, "run_times": ["melt and quench of 2 cells with the learned potential PET-MAD, 64 runs (154 atoms): 1,735 to 4,875 s each on 4 vCPUs (AMD EPYC, Intel Xeon).", "r²SCAN relaxation, 128 runs (154 atoms): 93 to 988 s each on 16 vCPUs (AMD EPYC, Intel Xeon).", "HSE06 single point, 4 runs (154 atoms): 385 to 633 s each on 16 vCPUs (AMD EPYC, Intel Xeon)."]}